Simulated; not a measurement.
{"formula": "YPd2Ag3", "space_group": "P6/mmm", "property": "relaxed structure and formation energy", "method": {"name": "r²SCAN", "program": "dft", "known_error": "On alloys and other crystals with few anions or none in our tests, it missed measured formation enthalpies by 0.05 eV per atom and volumes by 1.5% on average. Its competing phases and elements may have used any of our builds. Put on one zero, their energies agreed within 0.13 meV per atom in nine of ten, but about one magnetic run in fifty ended in another state."}, "notes": ["A learned potential took the relaxation's first steps, and DFT finished it. No distortion of lower symmetry was looked for, except any that an order of spins or orbitals brings, so the crystal may be unstable against one.", "The hull is built from a list of measured and predicted phases of these elements, in the same method. Most of those were relaxed by a learned potential and then loosely by DFT, which in a few left the potential's cell as it was.", "In our tests the cohesive energies of 22 transition metals missed by 0.4 eV per atom on average, and a compound carries its elements' errors in proportion.", "The states at the Fermi level are averaged over about 0.1 eV.", "The formation energy is relative to hcp Y (ferromagnetic in r²SCAN, unlike the real metal; the moments lower that metal by about 40 meV per Y atom), fcc Pd (ferromagnetic in r²SCAN, unlike the real metal; the moments lower that metal by about 10 meV per Pd atom) and fcc Ag.", "Our list of phases has no other structure of this formula, so none was compared."], "values": {"formation_energy_eV_per_atom": -0.348, "energy_above_hull_meV_per_atom": 130, "cohesive_energy_eV_per_atom": 3.84, "band_gap_eV": 0.0, "states_at_fermi_level_per_eV_per_atom": 0.36, "unenhanced_sommerfeld_coefficient_mJ_per_K2_per_mol_of_atoms": 0.84, "density_g_per_cm3": 9.07, "volume_Å3_per_atom": 19.08, "magnetic_order": "none", "dimensions_of_bonding": 3, "is_polar": false, "nearest_neighbours_Å": {"Ag–Ag": 2.68, "Pd–Ag": 2.78, "Y–Pd": 3.09}, "neighbours": {"Y": "6 Pd at 3.09 Å and 12 Ag at 3.53 Å", "Pd": "6 Ag at 2.78 Å, 3 Y at 3.09 Å and 3 Pd at 3.09 Å", "Ag": "4 Ag at 2.68 Å, 4 Pd at 2.78 Å and 4 Y at 3.53 Å [distorted icosahedron]"}, "lowest_mixture_of_other_formulas": [{"formula": "Y2Pd5Ag", "space_group": "Pbam", "share_of_atoms": 0.533, "formation_energy_eV_per_atom": -0.826, "structure_is_by_analogy": true}, {"formula": "Ag", "share_of_atoms": 0.312}, {"formula": "Y14Ag51", "space_group": "P-6", "share_of_atoms": 0.155, "formation_energy_eV_per_atom": -0.239, "structure_is_from": "the Materials Project"}], "energy_above_that_mixture_meV_per_atom": 130}, "structure": {"cell": {"a": 5.352, "c": 4.614}, "sites": [["Y", "1a", 0, 0, 0], ["Pd", "2c", "1/3", "2/3", 0], ["Ag", "3g", 0.5, 0, 0.5]], "relaxed_in": "r²SCAN", "before_relaxation": {"source": "a guess, made by putting other elements into a known structure and scaling its cell", "space_group": "P6/mmm", "cell": {"a": 5.455, "c": 4.571}, "sites": [["Y", "1a", 0, 0, 0], ["Pd", "2c", "1/3", "2/3", 0], ["Ag", "3g", 0.5, 0, 0.5]]}}, "notes_on_the_results": {"notes": ["No lower state came from starting with parallel or opposed spins."]}, "run_times": {"relaxation_and_ground_state": ["The learned potential PET-MAD, first guess at the structure, which DFT may not use (6 atoms): 10 s on 4 vCPUs (AMD EPYC).", "r²SCAN single point, 8 runs: from 5 s (6 atoms, 392 k-points, light settings) to 14 s (12 atoms, 196 k-points, spin-polarised, light settings) on 4 vCPUs (AMD EPYC), summing to 70 s.", "r²SCAN single point, 2 runs (12 atoms, 192 k-points, spin-polarised, light settings): 10 to 13 s each on 16 vCPUs (AMD EPYC).", "r²SCAN relaxation (6 atoms, 392 k-points, 5 steps): 9 s on 4 vCPUs (AMD EPYC).", "r²SCAN single point with band energies (6 atoms, 576 k-points, bands at 152 k-points): 9 s on 4 vCPUs (AMD EPYC).", "Together these used 13 vCPU-minutes."]}}